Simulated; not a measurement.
{"formula": "Cu2O", "space_group": "P2_1/m", "property": "quasiparticle band gap", "method": {"name": "G₀W₀ from HSE06, without phonons or spin–orbit coupling", "program": "dft", "known_error": ""}, "notes": ["The remaining notes are on the crystal's structure and ground state.", "r²SCAN binds monovalent Cu in oxides too weakly against divalent Cu and the metal, by about 0.1 eV for each Cu atom in our test against measurement. So it makes Cu₂O unstable against CuO and Cu, though the real one is stable.", "r²SCAN puts Cu's and Ag's filled d levels too high, so such a compound's gap is typically 0.8 to 1.5 eV too narrow, and can close."], "caution": "The crystal's structure or ground state is in some doubt; see the notes after the results.", "structure": {"cell": {"a": 3.211, "b": 5.191, "c": 4.547, "beta": 99.09}, "sites": [["Cu", "2a", 0, 0, 0], ["Cu", "2d", 0.5, 0, 0.5], ["O", "2e", 0.1433, 0.25, 0.2929]], "relaxed_in": "r²SCAN", "starting_structure": "a calculated one from the Open Quantum Materials Database"}, "values": {"band_gap_eV": null}, "ground_state": {"method": "r²SCAN", "program": "dft", "energy_above_hull_meV_per_atom": 162, "band_gap_eV": 0.0, "magnetic_order": "none"}, "notes_on_the_results": {"notes": ["G₀W₀ gives no result. It moves a filled level above an empty one. Either HSE06 has the bands at the gap in the wrong order, or our one step of GW wrongly closes a narrow gap, as its incomplete basis wrongly narrows r²SCAN's in pyrite. It counts as no value, but on 192 k-points and with nothing extrapolated, the gap was 0.36 eV at the start and −0.34 in G₀W₀.", "The remaining notes are on the crystal's structure and ground state.", "The crystal's relaxation began in space group P2_1 with 6 atoms in the primitive cell, and ended within 0.03 Å of the higher symmetry of space group P2_1/m.", "Another structure of this formula, a measured one (COD 9007497) in space group Pn-3m, lies 136 meV per atom below the crystal."]}, "run_times": {"this_property": ["G₀W₀@HSE06 quasiparticle energies with their ground state, 4 runs (6 atoms): from 1.9 min (8 k-points, 404 bands, 165 eV screening cutoff) to 16 min (8 k-points, 1,403 bands, 400 eV screening cutoff) on 16 vCPUs, summing to 26 min.", "G₀W₀@HSE06 quasiparticle energies with their ground state (6 atoms, 192 k-points, 214 bands, 100 eV screening cutoff): 20 min on 60 vCPUs (Intel Xeon).", "G₀W₀@HSE06 quasiparticle energies with their ground state (6 atoms, 8 k-points, 214 bands, 100 eV screening cutoff): 2.1 min on 4 vCPUs (Intel Xeon).", "Together these used 27 vCPU-hours."]}}